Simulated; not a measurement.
{"formula": "Cs3Ba2PuO6", "space_group": "C2/m", "property": "relaxed structure and formation energy", "method": {"name": "r²SCAN", "program": "dft", "known_error": "On compounds of Pa to Cm in our tests, with or without rVV10, it missed over 50 measured formation enthalpies by 0.07 to 0.08 eV per atom and 147 volumes by 2.2% on average."}, "notes": ["A learned potential took the relaxation's first steps, and DFT finished it. No distortion of lower symmetry was looked for, except any that an order of spins or orbitals brings, so the crystal may be unstable against one.", "The values with spin–orbit coupling rest on a further run, with no atom moved and the spins started along c. All the others leave it out. With Pa to Cm we haven't tested the coupling's effect on the formation energy against measurement, and it can differ much between functionals and between programs.", "The hull is built from a list of measured and predicted phases of these elements, in the same method. Most of those were relaxed by a learned potential and then loosely by DFT, which in a few left the potential's cell as it was.", "In our tests the cohesive energies of Th to Cm missed by up to 1 eV per atom.", "The density takes Pu's mass number as 244.", "A label such as Cs1 counts that element's sites, in the structure's order.", "The formation energy is relative to bcc Cs, bcc Ba, distorted δ-Pu (not its usual form, antiferromagnetic in r²SCAN, unlike the real metal) and O₂ molecules.", "Our list of phases has no other structure of this formula, so none was compared.", "A partly filled 5f shell has several states in r²SCAN, and a calculation can end in one that is up to 0.1 eV per atom above the lowest, with another gap and another ranking of the magnetic orders.", "The moments on plutonium are the spins alone, without the orbital moment, which opposes the spin and is usually as large or larger. The real moments on plutonium, and their order, may be quite different, or they may vanish.", "Plutonium has no stable isotope, so this crystal is radioactive.", "Its gap is called direct or indirect in the zone of the magnetic cell, which is twice as large as the crystal's primitive cell and folds its bands. r²SCAN puts the filled 5f levels of plutonium too high and the empty ones too low, so the real gap may be much wider than r²SCAN's, as it was by 1.5 to 2 eV in our tests of three dioxides.", "r²SCAN can choose the wrong magnetic order, or give one to a crystal that really has none."], "values": {"formation_energy_eV_per_atom": -2.47, "energy_above_hull_meV_per_atom": 0, "cohesive_energy_eV_per_atom": 4.67, "band_gap_eV": 1.36, "gap_is_direct": true, "least_direct_gap_eV": 1.36, "density_g_per_cm3": 6.46, "volume_Å3_per_atom": 21.71, "magnetic_order": "antiferromagnetic", "kind_of_order_is_decided_in_this_method": true, "net_moment_μB_per_formula_unit": 0.0, "formation_energy_with_spin_orbit_eV_per_atom": -2.5, "band_gap_with_spin_orbit_eV": 1.33, "dimensions_of_bonding": 3, "is_polar": false, "nearest_neighbours_Å": {"Pu–O": 2.17, "Ba–O": 2.71, "Cs–O": 2.99}, "neighbours": {"Cs1": "6 O (4 at 3.02 and 2 at 3.39 Å)", "Cs2": "6 O (2 at 2.99, 2 at 3.01 and 2 at 3.44 Å)", "Ba": "6 O (2 at 2.71, 2 at 2.72 and 2 at 2.73 Å)", "Pu": "6 O (4 at 2.17 and 2 at 2.19 Å) [PuO₆ octahedron]", "O1": "1 Pu at 2.19 Å, 2 Ba at 2.73 Å and 3 Cs (2 at 2.99 and 1 at 3.39 Å)", "O2": "1 Pu at 2.17 Å, 2 Ba at 2.71 and 2.72 Å and 3 Cs (1 at 3.01, 1 at 3.02 and 1 at 3.44 Å)"}, "shortest_distances_of_other_pairs_Å": {"Cs–Cs": 3.83, "Ba–Ba": 3.83, "Ba–Pu": 3.84}, "lowest_mixture_of_other_formulas": [{"formula": "CsBa2PuO5", "space_group": "Immm", "share_of_atoms": 0.542, "formation_energy_eV_per_atom": -2.855, "structure_is_from": "Alexandria"}, {"formula": "Cs6PuO6", "space_group": "R-3", "share_of_atoms": 0.301, "formation_energy_eV_per_atom": -1.924, "structure_is_by_analogy": true}, {"formula": "BaO", "space_group": "Fm-3m", "share_of_atoms": 0.093, "formation_energy_eV_per_atom": -2.759, "structure_is_from": "the Materials Project"}, {"formula": "Cs11O3", "space_group": "P2_1/c", "share_of_atoms": 0.065, "formation_energy_eV_per_atom": -0.767, "structure_is_from": "the Materials Project"}], "energy_above_that_mixture_meV_per_atom": -39}, "structure": {"cell": {"a": 6.656, "b": 11.516, "c": 7.138, "beta": 107.75}, "sites": [["Cs", "2a", 0, 0, 0], ["Cs", "4g", 0, 0.3339, 0], ["Ba", "4h", 0, 0.1665, 0.5], ["Pu", "2d", 0, 0.5, 0.5], ["O", "4i", 0.2847, 0, 0.6796], ["O", "8j", 0.1947, 0.3636, 0.6737]], "relaxed_in": "r²SCAN", "before_relaxation": {"source": "a calculated one from the Alexandria database", "space_group": "C2/m", "cell": {"a": 6.718, "b": 11.632, "c": 7.221, "beta": 107.69}, "sites": [["Cs", "2a", 0, 0, 0], ["Cs", "4g", 0, 0.3357, 0], ["Ba", "4h", 0, 0.1663, 0.5], ["Pu", "2d", 0, 0.5, 0.5], ["O", "4i", 0.2851, 0, 0.6806], ["O", "8j", 0.1935, 0.365, 0.6737]]}}, "notes_on_the_results": {"notes": ["Through its 6 O, Ba shares edges with 3 Ba and 3 Pu. Through its 6 O, Pu shares edges with 6 Ba. That count leaves out Cs.", "The relaxed crystal is itself among the listed phases, one from Alexandria."]}, "run_times": {"relaxation_and_ground_state": ["The learned potential PET-OMat, first guess at the structure, which DFT may not use (12 atoms): 13 s on 4 vCPUs (AMD EPYC).", "r²SCAN single point, 10 runs: from 11 s (12 atoms, 3×3×3 k-mesh, light settings) to 86 s (24 atoms, 12 k-points, spin-polarised, light settings) on 4 vCPUs (Intel Xeon), summing to 7.4 min.", "r²SCAN single point, 10 runs (spin-polarised): from 17 s (24 atoms, 18 k-points, light settings) to 4.4 min (24 atoms, 90 k-points) on 16 vCPUs, summing to 14 min.", "r²SCAN relaxation (12 atoms, 32 k-points, spin-polarised, 7 steps): 89 s on 16 vCPUs (AMD EPYC).", "r²SCAN single point with band energies, 3 runs (24 atoms, spin-polarised): from 2.9 min (18 k-points, bands at 14 k-points) to 11 min (90 k-points, bands at 60 k-points) on 16 vCPUs, summing to 18 min.", "r²SCAN+SOC single point with band energies (24 atoms, 18 k-points, bands at 14 k-points): 19 min on 16 vCPUs (Intel Xeon).", "Together these used 15 vCPU-hours."]}}